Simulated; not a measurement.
{"material": "amorphous SiO₂/largely crystalline HfO₂ with an oxide layer of 75% Mo and 25% In", "family": "dipole layers between amorphous silica and largely crystalline hafnia", "design": {"dopant": "Mo", "codopant": "In", "share": 25}, "added_cations_1e14_per_cm2": {"In": 1.81, "Mo": 5.44}, "method": "Learned potentials made this structure. NEP89 quenched the two films, and PET-MAD relaxed them, and then, with every mass set to 25 u, melted the middle of the stack at 5000 K, held it at 3200 K for 4.5 ps, cooled it to 1400 K in 9 ps and then to 100 K, and relaxed it. r²SCAN at 500 eV (PAW, Γ point, dipole correction) then relaxed it for up to 12 steps, towards 0.12 eV/Å. Atoms tagged 0 stayed where the potentials put them, and those tagged 2 moved as one body. The undoped stacks' and crystalline oxides' values were calculated beforehand in the DFT code, with the same PAW files. A threshold shift is the vacuum step of a blank, which is the same stack with a layer of HfO₂, less this stack's.", "check_against_measurements": "This method missed its check: for six elements, differences between mean shifts were 0.32 V off, where 0.25 was allowed and predicting no change gives 0.44. That supports a large change's direction, and not its size. The other quantities are unchecked. No measured shift was compared for In. No measured shift was compared for Mo.", "limits": "There is no silicon channel, gate metal or fixed charge, and the layer was put at the interface by hand. The potentials have no explicit long-range electrostatics. PET-MAD's energies favour large dipoles more than r²SCAN's do, so it probably exaggerates differences between layers. The slab's free faces can set its gap. The melt's height is fixed by an assumed volume for each oxide, which the added thickness mostly repeats.", "note": "This is one small glass. Its step scatters from glass to glass by 0.6 to 1.2 V, depending on the layer, so only the mean of many is a prediction. A state's shares are as the DFT code divides it among the atoms, and another division would give other shares.", "zero_of_the_shifts": "The blank only adds HfO₂ to HfO₂, which should shift nothing, yet its vacuum step lies 0.26 ± 0.05 V from that of the stack with no layer, for an unknown cause. So the zero of these shifts is unsure by about that much, and those from the blank were mostly more negative than the measured ones.", "threshold_shift_of_all_cells_V": {"mean": -0.289, "standard_error": 0.073, "cells": 125, "mean_from_the_stack_with_no_layer": -0.028}, "r2SCAN": {"vacuum_step_hafnia_less_silica_eV": -0.598, "slab_gap_eV": 2.066, "highest_filled_state_shares": {"Si": 0.0, "O": 0.96, "Hf": 0.04, "In": 0.0, "Mo": 0.0}, "lowest_empty_state_shares": {"Si": 0.03, "O": 0.38, "Hf": 0.0, "In": 0.0, "Mo": 0.59}, "threshold_shift_V": -0.928, "largest_force_left_eV_per_angstrom": 0.819, "dopants": {"In": {"effective_coordination_number": 4.97, "oxygen_bond_angstrom": 2.118, "share_of_its_oxygens_on_Si": 0.18, "share_of_its_oxygens_on_Hf": 0.55}, "Mo": {"effective_coordination_number": 4.37, "oxygen_bond_angstrom": 1.827, "share_of_its_oxygens_on_Si": 0.15, "share_of_its_oxygens_on_Hf": 0.54}}, "Si_O_Si_bridges": 44, "oxygens_on_one_Si": 8, "O_O_bonds": 0}, "structure_from_the_learned_potentials": {"cell_angstrom": [10.5, 10.5, 31.0], "elements": "Si Si O O Si O Si O Si Si O O O O O O Si O O Si O O Si O O O O O Si O O O O Si O O Si Si O O Si O Si Si O O Si Si O O O O O O Si O O O O O O O Si O O Si O Si Si O O Si O O O Hf Hf O Hf Hf O Hf Hf O O O O O O Hf O O O O O O O O O Hf Hf O O O Hf Hf O O O Hf O O O O Hf O Hf O O Hf Hf O Hf Hf Hf Hf O O O O O Hf O Hf O O O O O Hf O O O Hf O O O In O O O Mo O O O O O O O O O Mo Mo O Mo O O Mo O O In Mo O", "tags": "10101111000111100010000110110000000110011110001110101001110001100001000111221222111212212211122122212112111212222121112212112121112222112121112211111111111111111111111111111", "positions_angstrom": [[9.808, 3.852, 11.949], [3.743, 7.962, 6.474], [9.054, 4.906, 16.601], [6.683, 7.696, 8.369], [9.884, 6.581, 12.413], [1.206, 7.93, 9.74], [7.804, 9.723, 11.437], [2.734, 5.661, 9.535], [7.82, 4.75, 7.527], [2.595, 2.684, 7.804], [5.491, 1.182, 6.641], [0.434, 0.978, 10.96], [5.516, 1.542, 15.464], [3.058, 6.089, 12.912], [6.478, 9.892, 10.48], [7.615, 5.301, 9.046], [2.109, 6.927, 8.784], [10.08, 1.79, 8.64], [6.303, 6.109, 10.897], [6.416, 6.373, 9.254], [4.412, 10.348, 8.603], [3.906, 3.559, 8.123], [4.159, 0.345, 7.066], [8.291, 4.371, 11.729], [6.037, 3.348, 11.966], [9.396, 4.462, 7.364], [4.124, 2.136, 17.84], [4.594, 1.224, 10.996], [6.806, 7.455, 6.758], [1.114, 6.364, 7.652], [6.284, 1.548, 9.137], [2.072, 2.208, 9.24], [2.573, 7.153, 5.622], [4.028, 4.717, 9.244], [5.128, 5.672, 8.591], [0.063, 3.528, 10.539], [10.059, 8.009, 9.897], [6.64, 1.864, 7.572], [7.368, 5.939, 6.502], [3.519, 2.683, 12.836], [10.026, 0.962, 12.314], [0.057, 5.107, 12.688], [0.964, 9.031, 13.745], [9.496, 8.738, 6.83], [3.752, 9.564, 6.174], [1.523, 3.654, 7.13], [3.313, 7.39, 13.819], [0.569, 2.14, 9.853], [4.128, 3.919, 10.607], [0.493, 5.216, 5.434], [8.463, 6.7, 13.156], [6.892, 3.44, 7.295], [0.285, 10.426, 13.282], [9.544, 8.254, 8.391], [1.056, 6.641, 6.06], [9.739, 6.681, 10.783], [9.124, 9.097, 10.698], [8.458, 0.588, 12.033], [3.296, 7.754, 8.039], [2.926, 1.389, 6.913], [8.011, 1.134, 7.174], [0.245, 7.794, 12.993], [4.564, 2.735, 11.618], [10.473, 7.84, 5.877], [5.292, 7.533, 6.142], [9.605, 1.288, 7.146], [10.063, 10.273, 6.764], [5.386, 0.423, 9.829], [0.107, 3.94, 6.426], [7.954, 8.522, 6.287], [10.096, 2.412, 6.038], [6.743, 4.816, 11.926], [9.146, 9.298, 18.268], [6.501, 9.057, 18.302], [1.933, 4.117, 23.749], [8.652, 0.616, 25.13], [2.006, 8.341, 16.778], [4.651, 7.622, 23.555], [3.406, 0.618, 25.14], [6.067, 2.368, 24.03], [1.206, 9.776, 18.03], [1.931, 9.445, 20.237], [2.499, 2.092, 19.161], [9.903, 4.12, 23.544], [0.535, 2.486, 21.998], [9.902, 0.619, 23.548], [4.702, 2.372, 25.506], [5.818, 9.207, 21.915], [4.652, 0.622, 23.552], [0.819, 5.868, 24.03], [1.576, 6.502, 17.686], [8.609, 5.818, 21.511], [3.839, 8.931, 17.006], [9.901, 7.62, 23.545], [1.932, 7.62, 23.75], [3.912, 3.856, 15.742], [9.95, 2.371, 25.504], [7.51, 9.369, 25.554], [7.509, 5.864, 25.559], [4.95, 7.692, 18.054], [6.067, 9.368, 24.032], [5.572, 2.288, 21.846], [8.085, 7.731, 20.027], [2.259, 2.369, 25.566], [9.662, 7.712, 21.442], [9.907, 0.883, 21.397], [0.576, 7.744, 19.986], [2.26, 9.369, 25.565], [0.588, 9.413, 21.89], [3.404, 7.619, 25.142], [7.181, 0.618, 23.738], [4.652, 4.126, 23.555], [1.932, 0.619, 23.752], [3.176, 7.882, 19.443], [0.819, 2.368, 24.034], [8.694, 9.676, 21.193], [7.039, 5.875, 20.21], [5.799, 5.887, 21.958], [9.951, 9.365, 25.505], [8.656, 7.615, 25.131], [9.874, 4.149, 21.388], [7.508, 2.366, 25.553], [4.866, 0.366, 21.365], [4.392, 7.591, 21.471], [0.818, 9.368, 24.033], [1.642, 6.018, 19.971], [7.182, 4.118, 23.74], [1.619, 4.613, 15.445], [6.418, 4.3, 16.033], [3.298, 9.298, 21.702], [7.178, 7.616, 23.746], [3.404, 4.118, 25.141], [9.95, 5.866, 25.501], [8.655, 4.116, 25.129], [0.612, 5.985, 21.861], [3.272, 5.826, 21.175], [4.701, 5.869, 25.516], [8.603, 2.508, 21.319], [2.258, 5.869, 25.561], [4.503, 4.126, 21.476], [3.044, 3.072, 20.722], [0.547, 4.406, 19.824], [4.703, 9.371, 25.511], [6.064, 5.866, 24.038], [2.542, 8.768, 13.383], [6.288, 5.51, 13.34], [6.814, 2.78, 17.765], [7.1, 2.471, 19.864], [2.518, 4.106, 18.157], [7.219, 8.866, 12.695], [5.552, 7.267, 19.917], [5.228, 2.775, 16.548], [4.918, 7.743, 13.73], [2.804, 7.006, 15.343], [9.966, 2.506, 12.859], [3.488, 0.439, 19.835], [0.861, 2.019, 17.815], [9.548, 0.672, 16.423], [7.039, 7.531, 15.326], [6.522, 0.457, 20.041], [8.949, 0.961, 19.245], [2.638, 5.198, 16.795], [7.83, 9.523, 19.399], [0.844, 8.99, 15.347], [6.747, 7.33, 13.686], [5.782, 4.207, 19.979], [0.948, 0.779, 20.052], [7.592, 4.672, 17.391], [8.216, 4.358, 19.233], [6.853, 6.228, 18.024], [2.882, 4.298, 13.783], [10.299, 0.589, 17.908], [4.248, 5.99, 17.266]]}, "structure_after_r2SCAN": {"cell_angstrom": [10.5, 10.5, 31.0], "elements": "Si Si O O Si O Si O Si Si O O O O O O Si O O Si O O Si O O O O O Si O O O O Si O O Si Si O O Si O Si Si O O Si Si O O O O O O Si O O O O O O O Si O O Si O Si Si O O Si O O O Hf Hf O Hf Hf O Hf Hf O O O O O O Hf O O O O O O O O O Hf Hf O O O Hf Hf O O O Hf O O O O Hf O Hf O O Hf Hf O Hf Hf Hf Hf O O O O O Hf O Hf O O O O O Hf O O O Hf O O O In O O O Mo O O O O O O O O O Mo Mo O Mo O O Mo O O In Mo O", "tags": "10101111000111100010000110110000000110011110001110101001110001100001000111221222111212212211122122212112111212222121112212112121112222112121112211111111111111111111111111111", "positions_angstrom": [[9.88, 3.972, 11.944], [3.743, 7.962, 6.474], [9.901, 5.38, 16.328], [6.683, 7.696, 8.369], [9.989, 6.719, 12.515], [1.223, 7.945, 9.731], [7.905, 9.865, 11.394], [2.729, 5.653, 9.529], [7.82, 4.75, 7.527], [2.595, 2.684, 7.804], [5.491, 1.182, 6.641], [0.464, 1.074, 10.987], [6.33, 2.157, 15.161], [3.267, 6.314, 12.737], [6.535, 9.937, 10.498], [7.615, 5.301, 9.046], [2.109, 6.927, 8.784], [10.08, 1.79, 8.64], [6.348, 6.185, 10.89], [6.416, 6.373, 9.254], [4.412, 10.348, 8.603], [3.906, 3.559, 8.123], [4.159, 0.345, 7.066], [8.358, 4.503, 11.752], [6.105, 3.445, 11.953], [9.396, 4.462, 7.364], [4.939, 2.682, 17.582], [4.65, 1.246, 11.012], [6.806, 7.455, 6.758], [1.114, 6.364, 7.652], [6.284, 1.548, 9.137], [2.072, 2.208, 9.24], [2.573, 7.153, 5.622], [4.028, 4.717, 9.244], [5.128, 5.672, 8.591], [0.069, 3.598, 10.508], [10.087, 8.119, 9.902], [6.64, 1.864, 7.572], [7.368, 5.939, 6.502], [3.661, 2.751, 12.885], [10.082, 1.082, 12.351], [0.142, 5.227, 12.654], [1.172, 9.2, 13.716], [9.496, 8.738, 6.83], [3.752, 9.564, 6.174], [1.523, 3.654, 7.13], [3.532, 7.658, 13.558], [0.567, 2.193, 9.845], [4.159, 3.918, 10.601], [0.493, 5.216, 5.434], [8.593, 6.797, 13.332], [6.892, 3.44, 7.295], [0.345, 10.529, 13.29], [9.544, 8.254, 8.391], [1.056, 6.641, 6.06], [9.705, 6.898, 10.908], [9.228, 9.327, 10.601], [8.507, 0.719, 12.057], [3.296, 7.754, 8.039], [2.926, 1.389, 6.913], [8.011, 1.134, 7.174], [0.378, 7.9, 13.129], [4.65, 2.761, 11.624], [10.473, 7.84, 5.877], [5.292, 7.533, 6.142], [9.605, 1.288, 7.146], [10.063, 10.273, 6.764], [5.4, 0.422, 9.832], [0.107, 3.94, 6.426], [7.954, 8.522, 6.287], [10.096, 2.412, 6.038], [6.805, 4.909, 11.92], [9.923, 9.954, 18.057], [7.328, 9.74, 17.896], [2.632, 4.808, 23.43], [9.352, 1.307, 24.812], [2.688, 8.817, 16.668], [5.35, 8.313, 23.237], [4.105, 1.309, 24.822], [6.766, 3.059, 23.711], [1.978, 10.384, 17.768], [2.613, 10.076, 20.006], [3.262, 2.658, 18.891], [10.602, 4.812, 23.226], [1.241, 3.163, 21.677], [10.601, 1.31, 23.23], [5.401, 3.063, 25.188], [6.511, 9.874, 21.548], [5.351, 1.313, 23.234], [1.518, 6.559, 23.712], [2.29, 6.986, 17.556], [9.294, 6.497, 21.164], [4.583, 9.294, 16.685], [10.6, 8.311, 23.227], [2.631, 8.311, 23.432], [4.687, 4.404, 15.501], [10.649, 3.062, 25.186], [8.209, 10.06, 25.236], [8.208, 6.555, 25.241], [6.018, 8.187, 17.399], [6.766, 10.059, 23.714], [6.366, 2.96, 21.534], [8.662, 8.451, 19.777], [2.958, 3.06, 25.247], [10.283, 8.402, 21.146], [10.623, 1.566, 21.096], [1.147, 8.403, 19.694], [2.959, 10.06, 25.246], [1.263, 10.094, 21.596], [4.103, 8.31, 24.823], [7.88, 1.309, 23.42], [5.351, 4.817, 23.236], [2.631, 1.31, 23.433], [3.696, 8.479, 19.347], [1.518, 3.059, 23.715], [9.373, 10.366, 20.916], [7.718, 6.56, 19.866], [6.507, 6.618, 21.592], [10.65, 10.056, 25.186], [9.354, 8.306, 24.813], [10.567, 4.818, 21.073], [8.207, 3.057, 25.235], [5.546, 1.034, 21.061], [5.09, 8.258, 21.075], [1.517, 10.059, 23.715], [2.312, 6.715, 19.778], [7.881, 4.81, 23.421], [2.299, 4.932, 15.401], [7.231, 4.876, 15.783], [4.005, 9.985, 21.456], [7.877, 8.307, 23.428], [4.103, 4.809, 24.822], [10.65, 6.557, 25.183], [9.354, 4.807, 24.811], [1.284, 6.66, 21.583], [3.978, 6.433, 20.928], [5.4, 6.56, 25.198], [9.313, 3.164, 21.042], [2.958, 6.56, 25.242], [5.201, 4.78, 21.156], [3.853, 3.516, 20.518], [1.299, 5.032, 19.554], [5.402, 10.062, 25.192], [6.764, 6.557, 23.719], [2.682, 8.973, 13.1], [6.339, 5.689, 13.297], [7.63, 3.355, 17.499], [7.784, 3.147, 19.63], [3.38, 4.648, 18.032], [7.467, 8.936, 12.654], [6.144, 7.877, 19.395], [6.028, 3.342, 16.304], [5.123, 8.005, 13.396], [3.269, 7.401, 15.136], [10.016, 2.633, 12.861], [4.222, 0.981, 19.495], [1.681, 2.6, 17.465], [10.368, 1.201, 16.127], [6.942, 7.825, 15.319], [7.22, 1.127, 19.695], [9.695, 1.649, 18.945], [3.343, 5.7, 16.63], [8.544, 10.245, 19.113], [1.314, 9.238, 15.3], [6.864, 7.49, 13.65], [6.463, 4.892, 19.63], [1.668, 1.441, 19.751], [8.439, 5.211, 17.119], [8.959, 4.984, 18.988], [7.724, 6.835, 17.662], [3.484, 4.566, 13.714], [11.066, 1.214, 17.646], [4.958, 6.496, 16.985]]}, "run_times": ["melt and quench of 2 cells with the learned potential PET-MAD, 64 runs (173 atoms): 3,303 to 6,552 s each on 4 vCPUs (AMD EPYC).", "r²SCAN relaxation, 128 runs (173 atoms): 122 to 1,024 s each on 16 vCPUs (AMD EPYC, Intel Xeon).", "HSE06 single point, 3 runs (173 atoms): 577 to 1,211 s each on 16 vCPUs (AMD EPYC, Intel Xeon)."]}